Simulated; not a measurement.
{"formula": "Sr3NiScO6", "space_group": "C2/c", "property": "phonon spectrum", "method": {"name": "harmonic phonons by finite displacements in r²SCAN+U", "program": "The DFT code for the forces and phonopy 4.13 for the interpolation, with our own scripts for the force constants and sums", "known_error": "In our tests of r²SCAN on magnetic insulators, mostly with a U, the highest optical frequency at Γ, without any longitudinal shift, was typically 1% from the measured one and at worst 35% (17 crystals), and the entropy, which lacks the spins' part, up to 22% too low (4)."}, "notes": ["The force constants are from frozen waves at 6 distinct wavevectors, on a superlattice that is at least 13 Å across.", "The LO–TO splitting is from Born charges and ε∞ found by perturbation theory with PBEsol+U, on the crystal as relaxed in PBEsol+U, with a U of 6.2 eV on Ni, so the longitudinal modes and the highest frequency are less sure than the rest.", "The optical frequencies at Γ are without the shift of the longitudinal modes.", "The sums over the modes are given whether or not the crystal survives to each temperature, and leave out anharmonicity, thermal expansion and the spins' part.", "An instability between the calculated wavevectors could be missed, as could a weak one to a uniform strain.", "The Debye temperature is that of a Debye spectrum with the same mean frequency, and can lie far from the usual one, which rests on the sound waves.", "The dispersion's lines are in the reciprocal axes of the conventional cell, and run from Γ up to the wave that doubles the primitive cell. A point with * is interpolated, which is least sure for the lowest branches, and can make a real mode imaginary. At ζ = 0 the longitudinal modes have their shift for that direction.", "Wavevectors q are in the reciprocal axes of the conventional cell.", "The remaining notes are on the crystal's structure and ground state.", "In our tests on oxides, the gap in r²SCAN with a U missed measured ones by 0.5 eV on average, and was about as often too wide as too narrow.", "r²SCAN+U can choose the wrong magnetic order, or give one to a crystal that really has none.", "With a U, an order of the d orbitals can distort a crystal far more than it really does."], "caution": "Some of these results are doubtful; see the notes after them.", "structure": {"cell": {"a": 8.934, "b": 9.643, "c": 6.787, "beta": 93.99}, "sites": [["Sr", "4e", 0, 0.119, 0.25], ["Sr", "8f", 0.1866, 0.4333, 0.3796], ["Ni", "4c", 0.25, 0.25, 0], ["Sc", "4e", 0, 0.7458, 0.25], ["O", "8f", 0.0664, 0.3448, 0.0384], ["O", "8f", 0.1221, 0.0944, 0.9077], ["O", "8f", 0.2169, 0.3211, 0.7038]], "relaxed_in": "r²SCAN+U (U = 2.4 eV on Ni)", "starting_structure": "a calculated one from the Materials Project"}, "values": {"has_imaginary_modes": false, "highest_frequency_cm-1": 602, "optical_frequencies_at_gamma_cm-1": [115, 116, 121, 124, 125, 128, 130, 142, 147, 150, 163, 164, 169, 172, 175, 178, 194, 196, 198, 202, 206, 220, 224, 226, 242, 243, 254, 264, 266, 278, 287, 290, 319, 325, 341, 349, 353, 358, 359, 361, 369, 388, 388, 402, 409, 411, 423, 433, 435, 439, 441, 453, 468, 475, 492, 495, 502, 517, 532, 546, 555, 565, 592], "highest_longitudinal_frequency_at_gamma_cm-1": 598, "frequencies_at_zone_boundary_cm-1": {"q = (1, 0, 0)": [73, 95, 107, 115, 116, 119, 119, 122, 129, 135, 143, 145, 145, 156, 162, 164, 169, 172, 186, 194, 198, 202, 202, 207, 212, 216, 217, 234, 245, 262, 266, 269, 269, 279, 283, 286, 330, 342, 350, 355, 355, 356, 366, 375, 383, 383, 395, 399, 408, 411, 420, 433, 439, 444, 449, 456, 496, 519, 520, 533, 540, 545, 554, 571, 590, 602], "q = (0, 0, 1/2)": [76, 76, 92, 92, 121, 121, 126, 126, 136, 136, 145, 145, 148, 148, 161, 161, 179, 179, 183, 183, 196, 196, 203, 203, 215, 215, 228, 228, 238, 238, 266, 266, 278, 278, 313, 313, 342, 342, 358, 358, 362, 362, 374, 374, 406, 406, 409, 409, 428, 428, 433, 433, 446, 446, 459, 459, 493, 493, 513, 513, 530, 530, 564, 564, 581, 581], "q = (1/2, 1/2, 0)": [78, 81, 94, 94, 120, 123, 126, 128, 136, 138, 141, 144, 145, 147, 158, 158, 177, 183, 186, 188, 195, 201, 205, 215, 217, 219, 228, 229, 236, 238, 260, 264, 279, 281, 314, 316, 339, 340, 344, 352, 361, 362, 375, 379, 386, 387, 402, 405, 410, 418, 418, 436, 443, 449, 453, 458, 478, 506, 520, 520, 526, 541, 577, 578, 579, 594], "q = (1/2, 1/2, 1/2)": [94, 98, 105, 109, 113, 114, 117, 119, 130, 135, 140, 142, 145, 158, 162, 162, 171, 172, 181, 192, 199, 201, 201, 204, 205, 215, 219, 232, 250, 251, 259, 267, 286, 288, 296, 300, 327, 333, 358, 358, 362, 363, 367, 372, 376, 378, 390, 396, 414, 423, 432, 433, 443, 453, 454, 471, 503, 513, 517, 529, 531, 544, 547, 557, 594, 599], "q = (1, 0, 1/2)": [113, 113, 115, 115, 118, 118, 135, 135, 140, 140, 140, 140, 147, 147, 166, 166, 175, 175, 184, 184, 195, 195, 199, 199, 204, 204, 219, 219, 230, 230, 258, 258, 288, 288, 307, 307, 332, 332, 344, 344, 358, 358, 372, 372, 383, 383, 402, 402, 416, 416, 418, 418, 426, 426, 455, 455, 515, 515, 528, 528, 554, 554, 571, 571, 579, 579]}, "dispersion_cm-1": {"(ζ, 0, 0)": {"ζ = 0": [0, 0, 0, 115, 117, 121, 124, 125, 128, 131, 142, 147, 154, 163, 164, 169, 172, 175, 178, 194, 197, 198, 202, 219, 220, 224, 226, 243, 243, 254, 264, 266, 278, 287, 290, 319, 341, 349, 350, 358, 358, 361, 369, 379, 388, 388, 402, 409, 423, 424, 433, 439, 441, 453, 463, 468, 488, 492, 499, 502, 517, 546, 555, 565, 589, 592], "ζ = 1/2*": [58, 70, 104, 114, 118, 118, 120, 124, 128, 132, 139, 142, 150, 159, 162, 170, 176, 181, 185, 193, 197, 202, 207, 208, 212, 214, 220, 232, 236, 237, 251, 276, 279, 280, 316, 318, 332, 342, 345, 349, 365, 365, 374, 377, 392, 393, 401, 402, 408, 409, 419, 428, 445, 450, 459, 469, 479, 500, 518, 519, 527, 559, 563, 578, 583, 593], "ζ = 1": [73, 95, 107, 115, 116, 119, 119, 122, 129, 135, 143, 145, 145, 156, 162, 164, 169, 172, 186, 194, 198, 202, 202, 207, 212, 216, 217, 234, 245, 262, 266, 269, 269, 279, 283, 286, 330, 342, 350, 355, 355, 356, 366, 375, 383, 383, 395, 399, 408, 411, 420, 433, 439, 444, 449, 456, 496, 519, 520, 533, 540, 545, 554, 571, 590, 602]}, "(0, ζ, 0)": {"ζ = 0": [0, 0, 0, 115, 117, 121, 124, 125, 128, 130, 142, 147, 150, 163, 164, 169, 172, 175, 178, 196, 197, 202, 206, 220, 224, 226, 242, 243, 251, 261, 264, 270, 278, 287, 291, 319, 325, 341, 349, 353, 358, 359, 366, 369, 388, 388, 402, 409, 411, 426, 433, 435, 439, 441, 468, 475, 477, 492, 495, 517, 524, 532, 546, 565, 592, 593], "ζ = 1/2*": [44, 60, 106, 111, 117, 119, 121, 121, 131, 133, 140, 142, 145, 151, 159, 165, 169, 173, 182, 191, 195, 209, 210, 214, 214, 228, 230, 243, 251, 260, 266, 267, 275, 286, 287, 295, 328, 343, 351, 354, 356, 357, 364, 380, 380, 383, 396, 404, 409, 418, 427, 436, 439, 443, 461, 465, 470, 502, 517, 522, 543, 546, 551, 558, 588, 601], "ζ = 1": [73, 95, 107, 115, 116, 119, 119, 122, 129, 135, 143, 145, 145, 156, 162, 164, 169, 172, 186, 194, 198, 202, 202, 207, 212, 216, 217, 234, 245, 262, 266, 269, 269, 279, 283, 286, 330, 342, 350, 355, 355, 356, 366, 375, 383, 383, 395, 399, 408, 411, 420, 433, 439, 444, 449, 456, 496, 519, 520, 533, 540, 545, 554, 571, 590, 602]}, "(0, 0, ζ)": {"ζ = 0": [0, 0, 0, 115, 117, 121, 124, 125, 128, 131, 142, 147, 151, 163, 164, 169, 172, 175, 178, 194, 198, 198, 202, 220, 221, 224, 226, 243, 243, 254, 264, 266, 278, 287, 290, 319, 341, 349, 353, 358, 358, 361, 369, 388, 388, 402, 407, 409, 417, 423, 433, 439, 441, 453, 463, 468, 492, 495, 502, 505, 517, 546, 555, 559, 565, 592], "ζ = 1/4*": [39, 50, 76, 107, 115, 120, 124, 125, 128, 131, 141, 145, 155, 158, 165, 165, 172, 175, 179, 193, 197, 200, 207, 213, 214, 220, 228, 233, 245, 248, 249, 260, 283, 286, 315, 315, 328, 349, 353, 356, 362, 366, 367, 382, 393, 407, 409, 411, 420, 428, 434, 438, 444, 449, 458, 463, 490, 497, 508, 510, 522, 539, 558, 562, 572, 589], "ζ = 1/2": [76, 76, 92, 92, 121, 121, 126, 126, 136, 136, 145, 145, 148, 148, 161, 161, 179, 179, 183, 183, 196, 196, 203, 203, 215, 215, 228, 228, 238, 238, 266, 266, 278, 278, 313, 313, 342, 342, 358, 358, 362, 362, 374, 374, 406, 406, 409, 409, 428, 428, 433, 433, 446, 446, 459, 459, 493, 493, 513, 513, 530, 530, 564, 564, 581, 581]}}, "density_of_states": {"bin_width_cm-1": 40, "percent_of_modes": [0, 1, 7, 14, 10, 11, 6, 5, 7, 9, 9, 6, 4, 6, 5, 0]}, "mean_frequency_cm-1": 302, "mean_frequency_by_element_cm-1": {"Sr": 149, "Ni": 295, "Sc": 298, "O": 381}, "debye_temperature_of_the_mean_frequency_K": 580, "widest_gap_cm-1": 0, "zero_point_energy_meV_per_atom": 56.2, "vibrational_free_energy_meV_per_atom": {"50 K": 56, "100 K": 55, "200 K": 45, "298 K": 27, "600 K": -67, "1000 K": -248}, "vibrational_entropy_J_per_K_mol_atoms": {"50 K": 1.1, "100 K": 5.0, "200 K": 13.9, "298 K": 21.4, "600 K": 37.1, "1000 K": 49.4}, "isochoric_heat_capacity_J_per_K_mol_atoms": {"50 K": 2.9, "100 K": 8.9, "200 K": 16.9, "298 K": 20.5, "600 K": 23.7, "1000 K": 24.5}, "isochoric_specific_heat_at_298_K_J_per_g_K": 0.487, "mean_on_site_force_constant_N_per_m": {"Sr": 129, "Ni": 366, "Sc": 271, "O": 151}, "rms_displacement_along_one_axis_at_298_K_Å": {"Sr": 0.073, "Ni": 0.06, "Sc": 0.064, "O": 0.081}, "rms_displacement_along_one_axis_at_0_K_Å": {"Sr": 0.038, "Ni": 0.035, "Sc": 0.039, "O": 0.057}, "rms_displacement_by_axis_at_298_K_Å": {"Sr": {"a": 0.074, "b": 0.073, "c": 0.072}, "Ni": {"a": 0.056, "b": 0.061, "c": 0.062}, "Sc": {"a": 0.061, "b": 0.068, "c": 0.064}, "O": {"a": 0.078, "b": 0.083, "c": 0.08}}}, "ground_state": {"method": "r²SCAN+U", "program": "dft", "energy_above_hull_meV_per_atom": 0, "magnetic_order": "ferromagnetic"}, "notes_on_the_results": {"notes": ["The zone's boundary is listed only where a wave doubles the cell. The softest mode there has 80% of its kinetic energy on Sr and 20% on O.", "The spectrum has no gap wider than 6 cm⁻¹.", "The forces are those of its calculated ferromagnetic order at 0 K.", "Its d or f orbitals are ordered, and how its modes split depends on which of their states the search found.", "The remaining notes are on the crystal's structure and ground state.", "The crystal's relaxation began in space group R-3c with 22 atoms in the primitive cell, and didn't keep that symmetry."]}, "run_times": {"this_property": ["r²SCAN+U single point, 161 runs (spin-polarised): from 2.3 min (44 atoms, 120 k-points) to 16 min (88 atoms, 60 k-points) on 16 vCPUs, summing to 23 h.", "PBEsol+U single point, 5 runs (spin-polarised): from 21 s (44 atoms, 20 k-points) to 65 s (44 atoms, 72 k-points) on 16 vCPUs, summing to 2.9 min.", "PBEsol+U search for the lowest filling of the orbitals (44 atoms, 6 k-points, spin-polarised, light settings): 2.1 min on 4 vCPUs (Intel Xeon).", "PBEsol+U relaxation (44 atoms, 36 k-points, spin-polarised, 8 steps): 79 s on 16 vCPUs (Intel Xeon).", "PBEsol+U single point with band energies, 3 runs (22 atoms, 144 k-points, spin-polarised): from 24 s (bands at 26 k-points) to 58 s (bands at 116 k-points) on 16 vCPUs (Intel Xeon), summing to 1.9 min.", "PBEsol+U DFPT permittivity and Born charges with their ground state (22 atoms, 144 k-points, further k-points of its own for the field's response, spin-polarised): 5.6 min on 16 vCPUs (Intel Xeon).", "phonopy, phonon spectrum and thermal properties from given force constants (22 atoms): 15 s on 4 vCPUs (Intel Xeon).", "phonopy, phonon density of states from given force constants (22 atoms): 5 s on 4 vCPUs (Intel Xeon).", "phonopy, phonon dispersion from given force constants (22 atoms): 2 s on 4 vCPUs (Intel Xeon).", "Together these used 371 vCPU-hours."]}}